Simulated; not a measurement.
{"formula": "Ba2HfZrN4", "space_group": "P4mm", "property": "lattice thermal conductivity", "of": {"temperature_K": 300}, "method": {"name": "the phonons' Boltzmann equation with three-phonon, four-phonon and isotope scattering, and wave-like tunnelling between branches, on forces from r²SCAN", "program": "The DFT code, phono3py 4.13 and FourPhonon 1.3, with our own scripts for the force constants", "known_error": "In our test of r²SCAN near 300 K on 44 crystals that are bonded in three dimensions, it lay typically 13% above single crystals' measured values and 50% above polycrystals', and one in ten was off by a factor of 2."}, "notes": ["Hf and Zr are ordered here on sites with like surroundings, over which a real sample may mix them at random. The conductivity is the ordered model's. Scattering by disorder is left out, so the disordered alloy's may be several times lower, above all where it mixes unlike masses.", "The conductivity is a mean over directions, for the perfect lattice as it is at 0 K, whether or not that survives to this temperature.", "The force constants were fitted to the forces in 140 randomly displaced supercells, with Born charges found by perturbation theory with r²SCAN.", "The strongest bonds set the cubic forces' share, which says little of a loosely held atom.", "The carriers' medians are weighted by the heat that each mode carries, and that of the free path needn't be the product of the other two. These medians follow whichever modes still carry the heat, so more scattering can raise them.", "Branches are counted from the lowest at each wavevector.", "The phonons' mesh has 1,183 wavevectors, and a listed mode's share of the heat is that of all its equivalent wavevectors together. The modes nearest Γ also stand for the longer waves that the mesh misses, so their shares, and those of the lowest frequencies, depend on the mesh.", "Tunnelling between branches is in the conductivity, and is left out of the shares of the heat and of the medians.", "An element's sites are numbered in the order in which the structure lists them.", "Wavevectors q are in the reciprocal axes of the conventional cell.", "The values leave out spin–orbit coupling.", "The remaining notes are on the crystal's structure and ground state.", "The gap in r²SCAN is typically 20 to 30% too narrow, by our tests."], "structure": {"cell": {"a": 4.15, "c": 8.404}, "sites": [["Ba", "1a", 0, 0, 0], ["Ba", "1b", 0.5, 0.5, 0.3034], ["Hf", "1a", 0, 0, 0.5603], ["Zr", "1b", 0.5, 0.5, 0.7336], ["N", "1a", 0, 0, 0.3248], ["N", "1b", 0.5, 0.5, 0.9701], ["N", "2c", 0.5, 0, 0.6427]], "relaxed_in": "r²SCAN", "starting_structure": "a calculated one from the Open Quantum Materials Database"}, "values": {"conductivity_W_per_m_K": 5.2, "conductivity_by_axis_W_per_m_K": {"a": 6.1, "b": 6.1, "c": 3.6}, "isotopically_pure_conductivity_W_per_m_K": 5.3, "conductivity_in_100_nm_grains_W_per_m_K": 4.0, "conductivity_by_axis_within_one_100_nm_grain_W_per_m_K": {"a": 4.8, "b": 4.8, "c": 2.5}, "frequency_below_which_heat_is_carried_in_100_nm_grains_cm-1": {"50%": 94, "90%": 448}, "percent_of_heat_by_the_lowest_three_branches_in_100_nm_grains": 40, "lattice_thermal_diffusivity_mm2_per_s": 2.8, "isochoric_heat_capacity_MJ_per_m3_K": 1.89, "heat_carriers": {"median_free_path_nm": 12, "median_speed_km_per_s": 2.3, "median_lifetime_ps": 7.1, "percent_of_heat_capacity_that_carries_half_the_heat": 4.3}, "frequency_below_which_heat_is_carried_cm-1": {"50%": 69, "90%": 419}, "percent_of_heat_by_frequency_cm-1": {"0 to 100": 63, "100 to 200": 12, "200 to 300": 7, "300 to 400": 7, "400 to 500": 6, "500 to 600": 5, "over 600": 1}, "percent_of_heat_by_branch": {"1": 22, "2": 13, "3": 17, "4": 4, "5": 6, "6": 3, "7 to 24": 35}, "modes_that_carry_the_most_heat": [{"branch": 3, "at": "q = (1/13, 0, 0)", "equivalent_wavevectors": 4, "frequency_cm-1": 30, "speed_km_per_s": 4.7, "lifetime_ps": 42, "percent_of_heat": 3.3}, {"branch": 3, "at": "q = (1/13, 0, 1/7)", "equivalent_wavevectors": 8, "frequency_cm-1": 39, "speed_km_per_s": 4.5, "lifetime_ps": 24, "percent_of_heat": 2.9}, {"branch": 1, "at": "q = (1/13, 0, 0)", "equivalent_wavevectors": 4, "frequency_cm-1": 14, "speed_km_per_s": 2.5, "lifetime_ps": 100, "percent_of_heat": 2.3}, {"branch": 1, "at": "q = (1/13, 0, 1/7)", "equivalent_wavevectors": 8, "frequency_cm-1": 20, "speed_km_per_s": 2.4, "lifetime_ps": 50, "percent_of_heat": 1.6}, {"branch": 2, "at": "q = (1/13, 0, 0)", "equivalent_wavevectors": 4, "frequency_cm-1": 23, "speed_km_per_s": 3.4, "lifetime_ps": 37, "percent_of_heat": 1.6}, {"branch": 2, "at": "q = (1/13, 0, 1/7)", "equivalent_wavevectors": 8, "frequency_cm-1": 26, "speed_km_per_s": 3.1, "lifetime_ps": 27, "percent_of_heat": 1.6}, {"branch": 3, "at": "q = (1/13, 1/13, 1/7)", "equivalent_wavevectors": 8, "frequency_cm-1": 54, "speed_km_per_s": 4.6, "lifetime_ps": 14, "percent_of_heat": 1.6}, {"branch": 1, "at": "q = (1/13, 1/13, 1/7)", "equivalent_wavevectors": 8, "frequency_cm-1": 21, "speed_km_per_s": 2.1, "lifetime_ps": 65, "percent_of_heat": 1.6}], "heat_capacity_weighted_anharmonic_linewidth_percent_of_frequency": 1.8, "cubic_forces_at_classical_thermal_displacements_percent_of_harmonic": 14, "four_phonon_percent_of_heat_carrying_phonons_scattering": 11, "tunnelling_percent_of_conductivity": 3}, "ground_state": {"method": "r²SCAN", "program": "dft", "energy_above_hull_meV_per_atom": 0, "magnetic_order": "none"}, "notes_on_the_results": {"notes": ["The conductivity would be 14% higher without four-phonon scattering, and 2% lower in the relaxation-time approximation.", "Our own correction for the longest sound waves, which phono3py's mesh samples poorly, gives 9% of the conductivity.", "The grains' walls are taken to scatter every phonon. The conductivity in grains includes 0.17 W/(m K) of tunnelling, which was calculated again with the walls' scattering added to the modes' widths. The values by axis within one grain include tunnelling.", "Tunnelling isn't calculated again for the mean values without four-phonon scattering and with one isotope of each element, but is held at 0.17 W/(m K).", "By the fitted force constants, the lowest optical mode at Γ is 72 cm⁻¹, moving the atoms mostly perpendicular to c, with 57% of its kinetic energy on Ba (48% on Ba1) and 26% on Hf; and the lowest mode of the waves that double the cell, at Z, is 39 cm⁻¹, moving the atoms mostly perpendicular to c, with 48% of its kinetic energy on Hf, 21% on Zr, 18% on Ba (17% on Ba2) and 14% on N. Under 40 cm⁻¹ the fit can be off by tens of cm⁻¹, and can hide a weak instability. A mode can be low because its atoms are heavy, so these shares needn't show which atom is held most loosely.", "A separate calculation of its harmonic spectrum, by frozen waves, found no imaginary mode at its own wavevectors."]}, "run_times": {"this_property": ["Drawing of randomly displaced supercells: 2 s on 4 vCPUs (AMD EPYC).", "r²SCAN single point, 130 runs: from 15 s (24 atoms, 12 k-points) to 30 s (32 atoms, 12 k-points) on 4 vCPUs (AMD EPYC), summing to 50 min.", "r²SCAN single point, 14 runs: from 10 s (40 atoms, 12 k-points) to 21 s (40 atoms, 3×3×3 k-mesh) on 16 vCPUs (AMD EPYC), summing to 3.0 min.", "r²SCAN DFPT permittivity and Born charges with their ground state (8 atoms, 100 k-points, further k-points of its own for the field's response): 49 s on 4 vCPUs (AMD EPYC).", "phono3py and FourPhonon, phonon Boltzmann transport with three-phonon scattering and randomly sampled four-phonon processes, after a fit of force constants to given forces (8 atoms, 1,183 three-phonon q-points): 3.5 min on 16 vCPUs (AMD EPYC).", "Together these used 5.1 vCPU-hours."]}}